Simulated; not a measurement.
{"title": "PHC(CH₃)₃* → PH* + H* + CH₂C(CH₃)₂(g), at the two atoms of one dimer (Ge–PHC(CH₃)₃ and Ge–H) on Ge(001)-2×1", "sort": "β-hydride elimination", "process": "epitaxy on Ge from the vapour, or its doping, pretreatment or contamination", "equation": "PHC(CH₃)₃* → PH* + H* + CH₂C(CH₃)₂(g)", "surface": "Ge(001)-2×1: rows of dimers, eight to a cell. It is clean but for the reacting site. The site is the two atoms of one dimer (Ge and Ge), of which the first bears PHC(CH₃)₃ and the second H. In the equation, * marks a group on the surface.", "series": [{"series": "β-hydride elimination, as the crystal changes (reaction: PHC(CH₃)₃* → PH* + H* + CH₂C(CH₃)₂(g); face: (001)-2×1; cover of the other sites: none; site: the two atoms of one dimer; other atom's group: H)", "what_changes": "the crystal", "here": "Ge, at the two atoms of one dimer (Ge–PHC(CH₃)₃ and Ge–H)"}, {"series": "β-hydride elimination, as the reaction changes (crystal: Ge; face: (001)-2×1; cover of the other sites: none; site: the two atoms of one dimer; other atom's group: H)", "what_changes": "the reaction", "here": "PHC(CH₃)₃* → PH* + H* + CH₂C(CH₃)₂(g), at the two atoms of one dimer (Ge–PHC(CH₃)₃ and Ge–H)"}], "method": {"slab": "The slab has 7 atomic layers, and was built at the bulk's r²SCAN+rVV10 lattice constants. Its lowest two layers are held, as is the underside's ending of H. The top's reconstruction and cover were chosen, and weren't tested against others. For this record DFT relaxed all but the 64 held atoms of the slab's 160 (Ge₁₁₂PC₄H₄₃), in a periodic cell of 16.00 by 16.00 Å at 90° (2.56 nm²) that is 27.5 Å high.", "dft": "Plane-wave PAW DFT in our DFT code, with a cutoff of 510 eV (around which the plane waves fade out), the single k-point (0.25, 0.25), Gaussian smearing of 0.02 eV and a dipole correction. Each gas is one molecule in a box, at the same cutoff. Structures were converged on r²SCAN+rVV10's own forces, to 0.03 eV/Å unless a doubt says otherwise, by our optimiser, in which a learned potential only chooses the next point. Each energy is then a single point with a search for lower electronic states, magnetic ones included. The values in HSE06-D3(BJ), rev-vdW-DF2 and RPBE are such single points on r²SCAN+rVV10's structures, and not those methods' own minima or saddles. RPBE has no dispersion term, so can put a state that dispersion binds, as it does a large adsorbed molecule, far too high.", "search": "Paths were searched with the potential PET-MAD (PET-MAD-S 1.6, learned from r²SCAN without spin), with D3(BJ) added. From 9 choices of reacting atoms it relaxed 311 poses with the bonds half made, tried to climb from 35 of them to saddles, and drove the bonds from 30 other starts, and found 4 paths, repeats included. The choices were of these sorts: the group's β H atom goes to a surface Ge atom that is two bonds from its site; the group's β H atom goes to a surface Ge atom that is three or more bonds from its site. 2 of the lowest paths were then tried in DFT. The record gives one that runs downhill from the gas if there is one, and otherwise the lowest, preferring those without side reactions. Each saddle has a negative curvature in DFT, and was followed down on both sides. A lower path, or another reaction altogether, may exist.", "zero_point_terms": "They are harmonic, from the vibrations of 20 atoms at and around the reacting bonds, with all the others held. Each is for r²SCAN+rVV10's own states, and needn't suit a method whose value is between others.", "warnings": "The optimiser's points go through the program's interface for dynamics, which can warn of a trajectory's energy whenever the search jumps to an unrelated structure. A real change of electronic state at a given structure shows against its single point, and is then listed as a doubt."}, "known_errors": ["Too few measurements were found to check this sort of step. Against 2 barriers to ethylene's leaving from ethyl groups on Si(001), with and without Ge, with zero-point terms added and the lowest of our mechanisms for each, r²SCAN+rVV10 was off by 0.06 eV on average (3% of their mean size), and too high in 1. On the same structures the error was 0.17 eV (9%) in HSE06-D3(BJ), 0.16 eV (8%) in rev-vdW-DF2, 0.59 eV (31%) in RPBE. Both references rest on desorption peaks with an assumed prefactor, and are uncertain by about 15%.", "In 94 random steps of this kind, a second search with two to four times the tries found a path more than 0.1 eV lower, or one with no barrier, in 6, where barriers averaged 1.0 eV. Six slower ones hadn't ended, and neither search can find a mechanism that wasn't among its routes.", "On our structures, mostly of non-metals, VASP's single points repeated 133 of r²SCAN+rVV10's barriers to 0.008 eV on average (1% of their mean size), and 159 reaction energies to 0.012 eV (1%). A finer k-mesh moved such values by under 0.01 eV on average (under 1%), and by 0.17 eV at most.", "Energies are electronic ones, extrapolated to no smearing, with no zero-point, thermal or entropy terms and no spin–orbit coupling. They hold for this slab and coverage, and the slab's size wasn't varied for this case."], "doubts": ["Some of these results are doubtful; see the notes after them."], "reacting_bonds": {"site_and_mechanism": "the group's β H atom goes to a surface Ge atom that is two bonds from its site", "bonds_to_form": ["H150–Ge7"], "bonds_to_break": ["C148–H150", "P146–C147"], "bonds_free_to_break_or_stay": ["P146–C148"]}, "outcome": "One saddle was found on the path.", "values": [{"quantity": "barrier", "definition": "The energy of the saddle less that of the surface before the step. The path itself starts 0.08 eV above the latter, and no barrier between those two was calculated.", "eV": {"r²SCAN+rVV10": 2.63, "HSE06-D3(BJ)": 2.9, "rev-vdW-DF2": 2.5, "RPBE": 2.37}, "agreement": "The slab's 3 methods with dispersion span 0.40 eV, or 15% of r²SCAN+rVV10's value.", "zero_point_term_to_add_eV": {"r²SCAN+rVV10": -0.21}}, {"quantity": "reverse barrier", "definition": "The energy of the saddle less that of the path's end.", "eV": {"r²SCAN+rVV10": 1.24, "HSE06-D3(BJ)": 1.45, "rev-vdW-DF2": 1.19, "RPBE": 1.28}, "agreement": "The slab's 3 methods with dispersion span 0.26 eV, or 21% of r²SCAN+rVV10's value.", "zero_point_term_to_add_eV": {"r²SCAN+rVV10": -0.03}}, {"quantity": "reaction energy", "definition": "The energy of the products apart less that of the surface before the step. It's negative where the step releases energy. The surface after was relaxed from this path's end, and may not be in its lowest form.", "eV": {"r²SCAN+rVV10": 1.74, "HSE06-D3(BJ)": 1.87, "rev-vdW-DF2": 1.62, "RPBE": 0.93}, "agreement": "The slab's 3 methods with dispersion agree on the sign, and span 0.25 eV, or 14% of r²SCAN+rVV10's value. RPBE, without dispersion, has the same sign as r²SCAN+rVV10.", "zero_point_term_to_add_eV": {"r²SCAN+rVV10": -0.19}}, {"quantity": "reaction energy to the lowest product found", "definition": "The same equation's energy, to the lowest product of a separate search over sites and conformers, which was built by rule and relaxed by DFT. No path to that product was calculated. This case's series take this value. Its route or site, before it relaxed: the group's P atom bridges to a Ge atom of the next dimer along the row, and the β H atom takes that dimer's other atom. In it Ge15 is bonded to Ge27, P146, Ge16 and Ge31; Ge16 is bonded to H150, Ge28, Ge32 and Ge15; P146 is bonded to H160, Ge11 and Ge15; H150 is bonded to Ge16.", "eV": {"r²SCAN+rVV10": 1.35, "HSE06-D3(BJ)": 1.53, "rev-vdW-DF2": 1.33, "RPBE": 0.53}, "agreement": "The slab's 3 methods with dispersion agree on the sign, and span 0.20 eV, or 15% of r²SCAN+rVV10's value. RPBE, without dispersion, has the same sign as r²SCAN+rVV10."}, {"quantity": "reaction energy before anything leaves", "definition": "The energy of the path's end less that of the surface before the step.", "eV": {"r²SCAN+rVV10": 1.39, "HSE06-D3(BJ)": 1.45, "rev-vdW-DF2": 1.31, "RPBE": 1.09}, "agreement": "The slab's 3 methods with dispersion agree on the sign, and span 0.14 eV, or 10% of r²SCAN+rVV10's value. RPBE, without dispersion, has the same sign as r²SCAN+rVV10.", "zero_point_term_to_add_eV": {"r²SCAN+rVV10": -0.17}}, {"quantity": "desorption energy of what leaves", "definition": "The energy of the products apart less that of the path's end. It includes the surface's relaxation afterwards, and no barrier to it was searched for.", "eV": {"r²SCAN+rVV10": 0.35, "HSE06-D3(BJ)": 0.42, "rev-vdW-DF2": 0.31, "RPBE": -0.17}, "agreement": "The slab's 3 methods with dispersion agree on the sign, and span 0.11 eV, or 31% of r²SCAN+rVV10's value. RPBE, without dispersion, has the opposite sign to r²SCAN+rVV10.", "zero_point_term_to_add_eV": {"r²SCAN+rVV10": -0.01}}], "rate_constants": {"about": "log₁₀ of rates in s⁻¹ over one saddle at one site, by harmonic transition-state theory. Each takes its method's energies, and r²SCAN+rVV10's quantum vibrations of the atoms that the zero-point terms cover, with those under 50 cm⁻¹ raised to that. The spread is that of the methods with dispersion. It isn't the whole error, since tunnelling, other paths, anharmonic motion and the other atoms' entropy are left out. None is given where a barrier is too low for the theory, or from a molecule that the method binds by under 3kT. They haven't been checked against measurements, and aren't rates of growth or etching.", "tables": [{"of": "From the surface before the step over the saddle.", "rates": [{"celsius": 300, "log10_per_second": {"r²SCAN+rVV10": -8.0, "HSE06-D3(BJ)": -10.4, "rev-vdW-DF2": -6.8, "RPBE": -5.7}, "spread_in_decades": 3.6}, {"celsius": 400, "log10_per_second": {"r²SCAN+rVV10": -4.7, "HSE06-D3(BJ)": -6.7, "rev-vdW-DF2": -3.7, "RPBE": -2.8}, "spread_in_decades": 3.0}, {"celsius": 500, "log10_per_second": {"r²SCAN+rVV10": -2.3, "HSE06-D3(BJ)": -4.1, "rev-vdW-DF2": -1.4, "RPBE": -0.6}, "spread_in_decades": 2.7}]}, {"of": "Backwards from the path's end over the saddle. The molecule can desorb instead, so this doesn't rank gases by how readily they react.", "rates": [{"celsius": 300, "log10_per_second": {"r²SCAN+rVV10": 1.1, "HSE06-D3(BJ)": -0.7, "rev-vdW-DF2": 1.6, "RPBE": null}, "spread_in_decades": 2.3}, {"celsius": 400, "log10_per_second": {"r²SCAN+rVV10": 2.7, "HSE06-D3(BJ)": 1.1, "rev-vdW-DF2": 3.1, "RPBE": null}, "spread_in_decades": 2.0}, {"celsius": 500, "log10_per_second": {"r²SCAN+rVV10": 3.9, "HSE06-D3(BJ)": 2.5, "rev-vdW-DF2": 4.2, "RPBE": null}, "spread_in_decades": 1.7}]}]}, "notes": ["Where two minima follow each other on the path, the saddle between them wasn't located. They can differ in conformation or in bonding.", "HSE06-D3(BJ)'s values are less sure, since the program warned of the saddle (dispersion reference change).", "In rev-vdW-DF2 the atoms' moments differ much from r²SCAN+rVV10's in the saddle."], "states": {"about": "All of these are r²SCAN+rVV10's, unless a key names another method. An atom's number is its place in the cell, and a bonded neighbour is any atom within about 1.3 times the sum of the covalent radii, which at a saddle can be a mere contact. Energies count from the surface before the step, with any arriving gas far away. An imaginary wavenumber is from DFT's curvature along a direction that the optimiser's model gave, so its size is a lower limit. Stiff vibrations are the harmonic ones above 1300 cm⁻¹, of the atoms around the reacting bonds alone. Bader's charges are left out where their basins were doubtful, and on a slab with covalent bonds between like atoms, where their signs can mislead. Löwdin's are on another scale, and are too positive by the electrons that their orbitals miss, as their mean shows. Atoms' moments are Hirshfeld's. A slab's gap and edges are those of the whole thin slab at its k-points, surface states and underside included, so they aren't the material's own. Those points omit Γ, so they can overstate even the slab's gap, and serve only to compare states. Where a molecule has no bound empty level, its LUMO is a state of its box. The dipole is the whole cell's, and is positive where its positive end is on top.", "in_order": [{"state": "the surface before the step", "is": "a minimum", "energy_eV": 0.0, "lengths_Å": {"H150–Ge7": 6.23, "C148–H150": 1.09, "P146–C147": 1.89, "P146–C148": 2.73}, "bonded_neighbours_Å": {"Ge7": "Ge19 2.44, Ge23 2.44, Ge8 2.51", "P146": "H160 1.42, C147 1.89, Ge11 2.33", "C147": "C156 1.52, C152 1.53, C148 1.53, P146 1.89", "C148": "H151 1.09, H150 1.09, H149 1.09, C147 1.53", "H150": "C148 1.09"}, "loewdin_charges_e": {"Ge7": 0.2, "P146": 0.17, "C147": -0.03, "C148": -0.46, "H150": 0.2, "mean of all atoms": 0.03}, "gap_eV": {"r²SCAN+rVV10": 0.74, "HSE06-D3(BJ)": 1.09}, "band_edges_from_the_vacuum_eV": {"r²SCAN+rVV10": {"highest_filled": -5.01, "lowest_empty": -4.28}, "HSE06-D3(BJ)": {"highest_filled": -5.13, "lowest_empty": -4.03}}, "dipole_e_Å": 0.08}, {"state": "the path's start", "is": "a minimum", "energy_eV": 0.08, "lengths_Å": {"H150–Ge7": 3.15, "C148–H150": 1.09, "P146–C147": 1.89, "P146–C148": 2.86}}, {"state": "intermediate 1", "is": "a minimum", "energy_eV": 0.0, "lengths_Å": {"H150–Ge7": 4.04, "C148–H150": 1.09, "P146–C147": 1.89, "P146–C148": 2.87}}, {"state": "the saddle", "is": "a saddle", "energy_eV": 2.63, "lengths_Å": {"H150–Ge7": 1.87, "C148–H150": 1.26, "P146–C147": 3.08, "P146–C148": 3.72}, "angles_deg": {"C148–H150–Ge7": 165}, "imaginary_wavenumber_per_cm": 122, "bonded_neighbours_Å": {"Ge7": "H150 1.87, Ge23 2.43, Ge19 2.45, Ge8 2.58", "P146": "H160 1.42, Ge11 2.25", "C147": "C148 1.42, C152 1.48, C156 1.48", "C148": "H149 1.09, H151 1.09, H150 1.26, C147 1.42", "H150": "C148 1.26, Ge7 1.87"}, "loewdin_charges_e": {"Ge7": 0.1, "P146": -0.09, "C147": 0.16, "C148": -0.35, "H150": 0.12, "mean of all atoms": 0.03}, "moments_muB": {"cell": 0.0, "P146": -0.45, "C147": 0.3}, "gap_eV": {"r²SCAN+rVV10": 0.55, "HSE06-D3(BJ)": 0.86}, "dipole_e_Å": 0.39}, {"state": "the path's end", "is": "a minimum", "energy_eV": 1.39, "lengths_Å": {"H150–Ge7": 1.55, "C148–H150": 4.13, "P146–C147": 3.4, "P146–C148": 3.44}, "bonded_neighbours_Å": {"Ge7": "H150 1.55, Ge19 2.44, Ge23 2.48, Ge8 2.58", "P146": "H160 1.42, Ge11 2.25, Ge23 2.45", "C147": "C148 1.33, C156 1.50, C152 1.50", "C148": "H151 1.08, H149 1.08, C147 1.33", "H150": "Ge7 1.55"}, "loewdin_charges_e": {"Ge7": 0.08, "P146": 0.05, "C147": 0.11, "C148": -0.34, "H150": -0.04, "mean of all atoms": 0.03}, "gap_eV": {"r²SCAN+rVV10": 0.77, "HSE06-D3(BJ)": 1.13}, "dipole_e_Å": 0.08, "other_bonds_since_the_reactants": "Ge23–P146 formed"}, {"state": "the surface after the step", "is": "a minimum", "lengths_Å": {"H150–Ge7": 1.55}, "stiff_vibrations_per_cm": [2015, 2366], "bonded_neighbours_Å": {"Ge7": "H150 1.55, Ge19 2.44, Ge23 2.47, Ge8 2.58", "P146": "H160 1.42, Ge11 2.25, Ge23 2.45", "H150": "Ge7 1.55"}, "loewdin_charges_e": {"Ge7": 0.08, "P146": 0.03, "H150": -0.04, "mean of all atoms": 0.03}, "gap_eV": {"r²SCAN+rVV10": 0.75, "HSE06-D3(BJ)": 1.1}, "band_edges_from_the_vacuum_eV": {"r²SCAN+rVV10": {"highest_filled": -5.12, "lowest_empty": -4.37}, "HSE06-D3(BJ)": {"highest_filled": -5.22, "lowest_empty": -4.12}}, "dipole_e_Å": -0.09, "other_bonds_since_the_reactants": "Ge23–P146 formed"}, {"state": "the leaving gas", "is": "a molecule of C₄H₈", "bonded_neighbours_Å": {"C147": "C148 1.33, C156 1.50, C152 1.50", "C148": "H151 1.08, H149 1.08, C147 1.33"}, "loewdin_charges_e": {"C147": 0.1, "C148": -0.36, "mean of all atoms": 0.04}, "homo_lumo_gap_eV": {"r²SCAN+rVV10": 5.79, "HSE06-D3(BJ)": 6.18}}]}, "structures": {"about": "Positions in Å of the reacting groups and the atoms that hold them, with the vacuum along +z. The slab is periodic in its plane, so two bonded atoms may be printed a cell apart. The minima and saddles are r²SCAN+rVV10's.", "the path's start": "Ge7 9.04 3.95 14.92; Ge8 11.43 4.01 15.73; Ge11 8.77 8.00 15.34; Ge19 8.09 1.85 14.13; Ge23 8.10 6.02 14.03; P146 7.44 8.29 17.24; C147 7.65 6.75 18.31; C148 9.07 6.22 18.35; H149 9.13 5.34 19.01; H150 9.41 5.90 17.36; H151 9.78 6.97 18.72; C152 7.21 7.16 19.72; H153 7.22 6.29 20.37; H154 7.88 7.91 20.15; H155 6.20 7.57 19.72; C156 6.69 5.69 17.77; H157 6.95 5.39 16.75; H158 6.73 4.80 18.40; H159 5.66 6.05 17.75; H160 8.41 9.11 17.89", "the saddle": "Ge7 8.90 3.94 15.20; Ge8 11.41 4.00 15.80; Ge11 8.92 8.09 15.22; Ge19 8.12 1.90 14.10; Ge23 8.07 5.95 14.12; P146 7.70 7.27 16.93; C147 6.86 4.81 18.58; C148 7.22 3.68 17.80; H149 6.39 3.15 17.33; H150 7.89 3.99 16.77; H151 7.96 3.02 18.24; C152 7.80 5.38 19.56; H153 7.39 5.30 20.57; H154 8.79 4.92 19.53; H155 7.92 6.47 19.39; C156 5.48 5.36 18.58; H157 4.92 5.10 17.68; H158 4.93 4.94 19.44; H159 5.48 6.44 18.71; H160 8.81 6.45 17.29", "the path's end": "Ge7 8.87 3.82 15.37; Ge8 11.40 3.98 15.82; Ge11 9.00 8.19 15.21; Ge19 8.14 1.85 14.11; Ge23 7.99 5.78 14.15; P146 7.36 6.99 16.18; C147 5.28 7.45 18.83; C148 5.70 6.22 19.09; H149 5.17 5.35 18.72; H150 8.09 3.84 16.71; H151 6.59 6.04 19.68; C152 6.00 8.67 19.31; H153 5.34 9.30 19.93; H154 6.88 8.42 19.90; H155 6.31 9.29 18.46; C156 4.05 7.71 18.02; H157 3.58 6.79 17.69; H158 3.31 8.30 18.58; H159 4.31 8.32 17.14; H160 8.22 6.21 17.00"}, "notes_on_the_results": {"doubts": ["Another proposed path, which might be lower, came to nothing in DFT. What was to leave only moved into another bond.", "The single point of the saddle, whose energy is the one used, lies 0.07 eV below the run that made its structure, so the two are probably in different electronic states."]}, "run_times": ["relaxations with the learned potential PET-MAD and D3(BJ) (160 atoms): 75 s on 8 vCPUs (AMD EPYC).", "r²SCAN+rVV10 relaxation in our DFT code, with the learned potential PET-MAD choosing the steps, 15 runs (148 to 160 atoms): 118 to 899 s each on 16 vCPUs (AMD EPYC, Intel Xeon).", "r²SCAN+rVV10 single point in our DFT code, with a search for lower electronic states, 17 runs (148 to 160 atoms): 234 to 1,614 s each on 16 vCPUs (AMD EPYC, AMD EPYC 9755, Intel Xeon, Intel Xeon 6975P-C).", "search for the step's paths with the learned potential PET-MAD and D3(BJ), 2 runs (160 atoms): 6,157 to 7,827 s each on 16 vCPUs (AMD EPYC, Intel Xeon).", "r²SCAN+rVV10 search for saddles and their ends in our DFT code, with the learned potential PET-MAD choosing the steps, 3 runs (160 atoms): 14,676 to 54,227 s each on 16 vCPUs (Intel Xeon).", "search for the lowest product with the learned potential PET-MAD and D3(BJ), 2 runs (160 atoms): 371 to 636 s each on 16 vCPUs (AMD EPYC, Intel Xeon).", "r²SCAN+rVV10 relaxation of a molecule in our DFT code, with the learned potential PET-MAD choosing the steps, 2 runs (12 atoms): 20 to 35 s each on 8 vCPUs (AMD EPYC, Intel Xeon).", "r²SCAN+rVV10 single point of a molecule in our DFT code, with a search for lower electronic states, 2 runs (12 atoms): 29 to 47 s each on 8 vCPUs (AMD EPYC, AMD EPYC 9755).", "rev-vdW-DF2 single point in our DFT code, with a search for lower electronic states, 3 runs (148 to 160 atoms): 175 to 425 s each on 16 vCPUs (AMD EPYC, AMD EPYC 9755, Intel Xeon).", "RPBE single point in our DFT code, with a search for lower electronic states, 3 runs (148 to 160 atoms): 185 to 438 s each on 16 vCPUs (AMD EPYC, Intel Xeon).", "HSE06-D3(BJ) single point in our DFT code, with a search for lower electronic states, 3 runs (148 to 160 atoms): 41 to 47 s each on one H100.", "rev-vdW-DF2 single point of a molecule in our DFT code, with a search for lower electronic states, 2 runs (12 atoms): 23 to 26 s each on 8 vCPUs (AMD EPYC 9755).", "RPBE single point of a molecule in our DFT code, with a search for lower electronic states, 2 runs (12 atoms): 11 to 13 s each on 8 vCPUs (AMD EPYC 9755).", "HSE06-D3(BJ) single point of a molecule in our DFT code, with a search for lower electronic states, 2 runs (12 atoms): 27 to 28 s each on 8 vCPUs (AMD EPYC 9755).", "r²SCAN+rVV10 force constants by finite differences in our DFT code, 6 runs (148 to 160 atoms): 2,637 to 8,587 s each on 16 vCPUs (AMD EPYC, AMD EPYC 9755, Intel Xeon, Intel Xeon 6975P-C).", "r²SCAN+rVV10 force constants by finite differences in our DFT code, 2 runs (12 atoms): 191 to 329 s each on 8 vCPUs (AMD EPYC, AMD EPYC 9755).", "rev-vdW-DF2 single points on 3 structures in our DFT code, with a search for lower electronic states (160 atoms): 1,333 s on 16 vCPUs (Intel Xeon 6975P-C).", "RPBE single points on 3 structures in our DFT code, with a search for lower electronic states (160 atoms): 1,538 s on 16 vCPUs (Intel Xeon 6975P-C).", "HSE06-D3(BJ) single points on 3 structures in our DFT code, with a search for lower electronic states (160 atoms): 138 s on one H100."]}